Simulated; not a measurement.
{"title": "Co-reactant's ligand exchange, on hydroxylated monoclinic ZrO₂(-111), with 4.5 bridging OH per nm²: first Zr(NMe₂)₄ binds at O–H and loses NMe₂ as HNMe₂; then the grafted group loses NMe₂ as HNMe₂ to another O–H; and in this step H₂O replaces the grafted group's NMe₂ with OH, releasing HNMe₂", "sort": "co-reactant's ligand exchange", "process": "Steps of this sort occur in a co-reactant's half-cycle of atomic layer deposition. These molecules and this surface are one of many combinations that were calculated for comparison, and need not be a working process.", "equation": "(O)₂Zr(NMe₂)₂* + H₂O → (O)₂Zr(NMe₂)(OH)* + HNMe₂", "notation": "A star marks what is bound to the surface. The atoms before a grafted atom count the surface's hydrogens that its ligands have taken, and it may be bonded to more. NMe₂ is dimethylamido.", "surface": "hydroxylated monoclinic ZrO₂(-111), with 4.5 bridging OH per nm², carrying the product of O–H* + Zr(NMe₂)₄ → O–Zr(NMe₂)₃* + HNMe₂, and then of O–H* + O–Zr(NMe₂)₃* → (O)₂Zr(NMe₂)₂* + HNMe₂. Its Zr atom is bonded to four O of the face's own", "molecules": ["Zr(NMe₂)₄, tetrakis(dimethylamido)zirconium (TDMAZ)", "H₂O, water", "HNMe₂, dimethylamine"], "series": [{"series": "on several surfaces: first Zr(NMe₂)₄ binds at X–H and loses NMe₂ as HNMe₂; then the grafted group loses NMe₂ as HNMe₂ to another X–H; and in this step H₂O replaces the grafted group's NMe₂ with OH, releasing HNMe₂", "what_changes": "the surface", "here": "hydroxylated monoclinic ZrO₂(-111), with 4.5 bridging OH per nm²"}, {"series": "on hydroxylated monoclinic ZrO₂(-111), with 4.5 bridging OH per nm²: first ZrL₄ binds at O–H and loses L as HL; then the grafted group loses L as HL to another O–H; and in this step H₂O replaces the grafted group's L with OH, releasing HL", "what_changes": "the ligand L", "here": "NMe₂"}, {"series": "on hydroxylated monoclinic ZrO₂(-111), with 4.5 bridging OH per nm²: first a precursor of Zr binds at O–H and loses NMe₂ as HNMe₂; then the grafted group loses NMe₂ as HNMe₂ to another O–H; and in this step H₂O replaces the grafted group's NMe₂ with OH, releasing HNMe₂", "what_changes": "the rest of the precursor", "here": "Zr(NMe₂)₄"}, {"series": "on hydroxylated monoclinic ZrO₂(-111), with 4.5 bridging OH per nm²: H₂O replaces one NMe₂ of grafted Zr(NMe₂)₄", "what_changes": "the number of ligands lost to the surface before", "here": 2}], "method": {"slab": "The slab was cut from the bulk crystal, with 3 trilayers, of which the lowest is held. Water was split on it, at places that were sought with the learned potential PET-MAD and ranked in r²SCAN+rVV10. Its back has the same ending, which is held too. The cell has r²SCAN+rVV10's own lattice constants. Every OH bridges two Zr, whereas half of those on the like face of HfO₂ are terminal, so the two differ in their sites as well as their cation. For this record DFT relaxed all but the 45 held atoms of the slab's 143 (Zr₃₇C₄H₂₂N₂O₇₈), in a periodic cell of 11.97 by 12.18 Å at 114° (1.33 nm²) that is 27.5 Å high.", "dft": "Plane-wave PAW DFT in our DFT code, with a cutoff of 540 eV (around which the plane waves fade out), the Γ point alone, Gaussian smearing of 0.01 eV and a dipole correction. Each gas is one molecule in a box, at the same cutoff. Structures were converged on r²SCAN+rVV10's own forces, to 0.03 eV/Å unless a doubt says otherwise, by our optimiser, in which a learned potential only chooses the next point. Each energy is then a single point with a search for lower electronic states, magnetic ones included. The values in HSE06-D3(BJ), rev-vdW-DF2, RPBE and ωB97M-V are such single points on r²SCAN+rVV10's structures, and not those methods' own minima or saddles. RPBE has no dispersion term, so can put a state that dispersion binds, as it does a large adsorbed molecule, far too high.", "search": "Paths were searched with the potential PET-MAD (PET-MAD-S 1.6, learned from r²SCAN without spin), with D3(BJ) added. From 3 choices of reacting atoms it relaxed 190 poses with the bonds half made, tried to climb from 7 of them to saddles, and drove the bonds from 20 other starts, and found 27 paths, repeats included. The choices were of these sorts: at the grafted Zr, with the molecule's hydrogen going straight to the NMe₂; at the grafted Zr, with the molecule's proton passed on by an OH bonded to two Zr. A second learned potential made 124 further searches for saddles and relaxed 200 poses of the adsorbed gas. 6 of the lowest paths were then tried in DFT. The record gives one that runs downhill from the gas if there is one, and otherwise the lowest, preferring those without side reactions. Each saddle has a negative curvature in DFT, and was followed down on both sides. A lower path, or another reaction altogether, may exist. Any barrier between the gas and the path's start wasn't searched for in DFT.", "zero_point_terms": "They are harmonic, from the vibrations of 16 atoms at and around the reacting bonds, with all the others held. Each is for r²SCAN+rVV10's own states, and needn't suit a method whose value is between others. None is given for a value whose free molecule isn't wholly among those atoms.", "warnings": "The optimiser's points go through the program's interface for dynamics, which can warn of a trajectory's energy whenever the search jumps to an unrelated structure. A real change of electronic state at a given structure shows against its single point, and is then listed as a doubt."}, "known_errors": ["This sort of step missed our check against measurements. Against 4 measured apparent activation energies, of silanes with silica's OH and of water with Al–CH₃, with zero-point terms added, r²SCAN+rVV10 was off by 0.27 eV on average (31% of their mean size), and too low in 2. On the same structures the error was 0.26 eV (30%) in HSE06-D3(BJ), 0.28 eV (33%) in rev-vdW-DF2, 0.48 eV (56%) in RPBE. Of 5 differences over 0.3 eV between those cases, r²SCAN+rVV10 had the right sign in 3, and was off by 0.45 eV (55%) on average. One reference was measured in supercritical CO₂, and one is our slope through two measured rates. No barrier of a metal precursor, or on a nitride, was checked. As a rough test of energies, one molecule's ligand exchanges in r²SCAN+rVV10 released this share of a whole cycle's measured heat, which includes the film's condensation: 72% for Al₂O₃.", "In 97 random steps of this kind, searched with one potential, a second search with twice the tries found a path more than 0.1 eV lower, or one with no barrier, in 16, where barriers averaged 0.9 eV. Three slower ones hadn't ended, and neither search can find a mechanism that wasn't among its routes.", "On our structures, mostly of non-metals, VASP's single points repeated 133 of r²SCAN+rVV10's barriers to 0.008 eV on average (1% of their mean size), and 159 reaction energies to 0.012 eV (1%). A finer k-mesh moved such values by under 0.01 eV on average (under 1%), and by 0.17 eV at most.", "Energies are electronic ones, extrapolated to no smearing, with no zero-point, thermal or entropy terms and no spin–orbit coupling. They hold for this slab and coverage, and the slab's size wasn't varied for this case."], "doubts": ["Some of these results are doubtful; see the notes after them."], "reacting_bonds": {"site_and_mechanism": "at the grafted Zr, with the molecule's proton passed on by an OH bonded to two Zr", "bonds_to_form": ["Zr125–O144", "H145–O118", "H124–N127"], "bonds_to_break": ["O144–H145", "O118–H124"], "bonds_free_to_break_or_stay": ["Zr125–N127"]}, "outcome": "Two saddles were found on the path. The path's largest rise is from intermediate 1 to the products apart.", "values": [{"quantity": "barrier, for a later part of the step", "definition": "The energy of saddle 1 less that of the path's start. It's the path's largest rise from a minimum to a later saddle.", "eV": {"r²SCAN+rVV10": 0.21, "HSE06-D3(BJ)": 0.25, "rev-vdW-DF2": 0.2, "RPBE": 0.33, "ωB97M-V": 0.3}, "agreement": "The slab's 4 methods with dispersion span 0.10 eV, or 48% of r²SCAN+rVV10's value.", "zero_point_term_to_add_eV": {"r²SCAN+rVV10": -0.1}}, {"quantity": "saddle's energy from the gas, for a later part of the step", "definition": "The energy of saddle 1 less that of the reactants apart. It's negative where the saddle lies below the gas's level.", "eV": {"r²SCAN+rVV10": -1.34, "HSE06-D3(BJ)": -1.25, "rev-vdW-DF2": -1.17, "RPBE": -0.54, "ωB97M-V": -1.22}, "agreement": "The slab's 4 methods with dispersion agree on the sign, and span 0.17 eV, or 13% of r²SCAN+rVV10's value. RPBE, without dispersion, has the same sign as r²SCAN+rVV10.", "zero_point_term_to_add_eV": {"r²SCAN+rVV10": -0.01}}, {"quantity": "reverse barrier, for a part of the step", "definition": "The energy of saddle 1 less that of intermediate 1. It's the largest such rise on the way back from the path's end.", "eV": {"r²SCAN+rVV10": 0.26, "HSE06-D3(BJ)": 0.31, "rev-vdW-DF2": 0.24, "RPBE": 0.29, "ωB97M-V": 0.37}, "agreement": "The slab's 4 methods with dispersion span 0.13 eV, or 50% of r²SCAN+rVV10's value.", "zero_point_term_to_add_eV": {"r²SCAN+rVV10": -0.13}}, {"quantity": "largest rise", "definition": "Each method's own largest rise from one state to a later one, between the reactants and the products, among the states that it calculated. In r²SCAN+rVV10 it's from intermediate 1 to the products apart.", "eV": {"r²SCAN+rVV10": 1.59, "HSE06-D3(BJ)": 1.65, "rev-vdW-DF2": 1.43, "RPBE": 0.65, "ωB97M-V": 1.69}, "agreement": "The slab's 4 methods with dispersion span 0.26 eV, or 16% of r²SCAN+rVV10's value."}, {"quantity": "adsorption energy", "definition": "The energy of the adsorbed complex less that of the reactants apart. It's negative where the gas binds. The value includes a change of the surface's own, in which Zr98–O118 parted. Only places near the reacting sites were searched.", "eV": {"r²SCAN+rVV10": -1.45, "HSE06-D3(BJ)": -1.41, "rev-vdW-DF2": -1.29, "RPBE": -0.81, "ωB97M-V": -1.41}, "agreement": "The slab's 4 methods with dispersion agree on the sign, and span 0.16 eV, or 11% of r²SCAN+rVV10's value. RPBE, without dispersion, has the same sign as r²SCAN+rVV10.", "zero_point_term_to_add_eV": {"r²SCAN+rVV10": 0.08}}, {"quantity": "reaction energy", "definition": "The energy of the products apart less that of the reactants apart. It's negative where the step releases energy. The surface after was relaxed from this path's end, and may not be in its lowest form.", "eV": {"r²SCAN+rVV10": -0.01, "HSE06-D3(BJ)": 0.09, "rev-vdW-DF2": 0.02, "RPBE": -0.22, "ωB97M-V": 0.1}, "agreement": "The slab's 4 methods with dispersion lie on both sides of zero, and span 0.11 eV."}, {"quantity": "reaction energy to the lowest product found", "definition": "The same equation's energy, to the lowest product of a separate search over sites and conformers, which a learned potential proposed and DFT relaxed. No path to that product was calculated. This case's series take this value. Its route or site, before it relaxed: at the grafted Zr, with the molecule's proton passed on by an OH bonded to two Zr. In it O118 is bonded to H145, Zr98 and Zr125; Zr125 is bonded to O119, O144, O117, O118 and N136; O144 is bonded to H146 and Zr125; H145 is bonded to O118.", "eV": {"r²SCAN+rVV10": -0.79, "HSE06-D3(BJ)": -0.66, "rev-vdW-DF2": -0.77, "RPBE": -1.21, "ωB97M-V": -0.84}, "agreement": "The slab's 4 methods with dispersion agree on the sign, and span 0.18 eV, or 23% of r²SCAN+rVV10's value. RPBE, without dispersion, has the same sign as r²SCAN+rVV10."}, {"quantity": "reaction energy before anything leaves", "definition": "The energy of the path's end less that of the reactants apart.", "eV": {"r²SCAN+rVV10": -1.45, "HSE06-D3(BJ)": -1.37, "rev-vdW-DF2": -1.29, "RPBE": -0.78, "ωB97M-V": -1.4}, "agreement": "The slab's 4 methods with dispersion agree on the sign, and span 0.16 eV, or 11% of r²SCAN+rVV10's value. RPBE, without dispersion, has the same sign as r²SCAN+rVV10.", "zero_point_term_to_add_eV": {"r²SCAN+rVV10": 0.14}}, {"quantity": "desorption energy of what leaves", "definition": "The energy of the products apart less that of the path's end. It includes the surface's relaxation afterwards, and no barrier to it was searched for.", "eV": {"r²SCAN+rVV10": 1.45, "HSE06-D3(BJ)": 1.45, "rev-vdW-DF2": 1.31, "RPBE": 0.56, "ωB97M-V": 1.5}, "agreement": "The slab's 4 methods with dispersion agree on the sign, and span 0.19 eV, or 13% of r²SCAN+rVV10's value. RPBE, without dispersion, has the same sign as r²SCAN+rVV10."}], "notes": ["No rate is given, since the barrier or the vibrations that were calculated don't support one."], "states": {"about": "All of these are r²SCAN+rVV10's, unless a key names another method. An atom's number is its place in the cell, and a bonded neighbour is any atom within about 1.3 times the sum of the covalent radii, which at a saddle can be a mere contact. Energies count from the surface before the step, with any arriving gas far away. An imaginary wavenumber is from DFT's curvature along a direction that the optimiser's model gave, so its size is a lower limit. Stiff vibrations are the harmonic ones above 1300 cm⁻¹, of the atoms around the reacting bonds alone. A slab's gap and edges are those of the whole thin slab at its k-points, surface states and underside included, so they aren't the material's own. Where a molecule has no bound empty level, its LUMO is a state of its box. The dipole is the whole cell's, and is positive where its positive end is on top.", "in_order": [{"state": "the surface before the step", "is": "a minimum", "lengths_Å": {"H124–N127": 2.15, "O118–H124": 0.97, "Zr125–N127": 2.07}, "stiff_vibrations_per_cm": [3566], "bonded_neighbours_Å": {"O118": "H124 0.97, Zr98 2.21, Zr105 2.31", "H124": "O118 0.97", "Zr125": "O119 1.92, O117 2.04, O107 2.49, O94 2.52, N127 2.07, N136 2.23", "N127": "C126 1.45, C128 1.46, Zr125 2.07"}, "bader_charges_e": {"O118": -1.28, "H124": 0.56, "Zr125": 2.48, "N127": -1.26}, "gap_eV": {"r²SCAN+rVV10": 3.33, "HSE06-D3(BJ)": 4.3}, "band_edges_from_the_vacuum_eV": {"r²SCAN+rVV10": {"highest_filled": -5.34, "lowest_empty": -2.02}, "HSE06-D3(BJ)": {"highest_filled": -5.93, "lowest_empty": -1.63}}, "dipole_e_Å": 0.05}, {"state": "the arriving gas", "is": "a molecule of H₂O", "lengths_Å": {"O144–H145": 0.96}, "stiff_vibrations_per_cm": [1642, 3811, 3913], "bonded_neighbours_Å": {"O144": "H145 0.96, H146 0.96", "H145": "O144 0.96"}, "bader_charges_e": {"O144": -1.13, "H145": 0.57}, "homo_lumo_gap_eV": {"r²SCAN+rVV10": 7.22, "HSE06-D3(BJ)": 7.97}}, {"state": "the adsorbed complex", "is": "a minimum off the path, the lowest that was found with the gas whole, which may lie at another site", "energy_eV": -1.45, "lengths_Å": {"O144–H145": 1.03, "O144–Zr98": 2.24, "H145–O118": 1.57}, "stiff_vibrations_per_cm": [1609, 2575, 3510, 3803], "bonded_neighbours_Å": {"Zr98": "O109 2.09, O88 2.12, O85 2.16, O108 2.16, O94 2.20, O76 2.22, O144 2.24", "O118": "H124 0.96, Zr105 2.11", "O144": "H146 0.98, H145 1.03, Zr98 2.24", "H145": "O144 1.03"}, "bader_charges_e": {"Zr98": 2.69, "O118": -1.25, "O144": -1.28, "H145": 0.66, "sum over the atoms from the gas": 0.0}, "gap_eV": {"r²SCAN+rVV10": 3.23, "HSE06-D3(BJ)": 4.19}, "dipole_e_Å": 0.02, "other_bonds_since_the_reactants": "Zr98–O144 formed, and Zr98–O118 parted"}, {"state": "the path's start", "is": "a minimum", "energy_eV": -1.55, "lengths_Å": {"Zr125–O144": 3.74, "H145–O118": 1.01, "H124–N127": 2.46, "O144–H145": 1.66, "O118–H124": 0.97, "Zr125–N127": 2.07}, "stiff_vibrations_per_cm": [1641, 2935, 3699, 3727], "bonded_neighbours_Å": {"O118": "H124 0.97, H145 1.01, Zr105 2.31", "H124": "O118 0.97", "Zr125": "O119 1.93, O117 2.04, O94 2.43, O107 2.49, N127 2.07, N136 2.26", "N127": "C126 1.45, C128 1.45, Zr125 2.07", "O144": "H146 0.97, Zr98 2.07", "H145": "O118 1.01"}, "bader_charges_e": {"O118": -1.26, "H124": 0.6, "Zr125": 2.48, "N127": -1.26, "O144": -1.26, "H145": 0.66, "sum over the atoms from the gas": -0.03}, "gap_eV": {"r²SCAN+rVV10": 3.28, "HSE06-D3(BJ)": 4.23}, "dipole_e_Å": 0.0, "other_bonds_since_the_reactants": "Zr98–O144 formed, and Zr98–O118 parted"}, {"state": "saddle 1", "is": "a saddle", "energy_eV": -1.34, "lengths_Å": {"Zr125–O144": 3.73, "H145–O118": 0.97, "H124–N127": 1.36, "O144–H145": 2.12, "O118–H124": 1.18, "Zr125–N127": 2.2}, "angles_deg": {"H145–O144–Zr125": 86, "N127–Zr125–O144": 65, "O144–H145–O118": 130, "H124–O118–H145": 102, "O118–H124–N127": 170, "Zr125–N127–H124": 109}, "imaginary_wavenumber_per_cm": 759, "stiff_vibrations_per_cm": [1378, 1703, 3672, 3691], "bonded_neighbours_Å": {"O118": "H145 0.97, H124 1.18, Zr105 2.20", "H124": "O118 1.18, N127 1.36", "Zr125": "O119 1.92, O117 2.04, O94 2.26, O107 2.52, N127 2.20, N136 2.26", "N127": "H124 1.36, C128 1.47, C126 1.47, Zr125 2.20", "O144": "H146 0.97, Zr98 2.05", "H145": "O118 0.97"}, "bader_charges_e": {"O118": -1.26, "H124": 0.57, "Zr125": 2.52, "N127": -1.23, "O144": -1.25, "H145": 0.61}, "gap_eV": {"r²SCAN+rVV10": 3.86, "HSE06-D3(BJ)": 4.9}, "dipole_e_Å": 0.16, "other_bonds_since_the_reactants": "Zr98–O144 formed, and Zr98–O118 parted"}, {"state": "intermediate 1", "is": "a minimum", "energy_eV": -1.59, "lengths_Å": {"Zr125–O144": 3.77, "H145–O118": 0.96, "H124–N127": 1.05, "O144–H145": 2.52, "O118–H124": 1.8, "Zr125–N127": 2.34}, "stiff_vibrations_per_cm": [1324, 1515, 2975, 3657, 3784], "bonded_neighbours_Å": {"O118": "H145 0.96, Zr105 2.05", "H124": "N127 1.05", "Zr125": "O119 1.91, O117 2.03, O107 2.28, O94 2.29, N136 2.24, N127 2.34", "N127": "H124 1.05, C128 1.48, C126 1.48, Zr125 2.34", "O144": "H146 0.97, Zr98 2.04", "H145": "O118 0.96"}, "bader_charges_e": {"O118": -1.24, "H124": 0.47, "Zr125": 2.53, "N127": -1.18, "O144": -1.25, "H145": 0.58}, "gap_eV": {"r²SCAN+rVV10": 3.75, "HSE06-D3(BJ)": 4.77}, "dipole_e_Å": 0.34, "other_bonds_since_the_reactants": "Zr98–O144 formed, and Zr98–O118 parted"}, {"state": "saddle 2", "is": "a saddle", "energy_eV": -1.41, "lengths_Å": {"Zr125–O144": 2.85, "H145–O118": 0.96, "H124–N127": 1.06, "O144–H145": 2.69, "O118–H124": 1.69, "Zr125–N127": 2.3}, "angles_deg": {"H145–O144–Zr125": 106, "N127–Zr125–O144": 69, "O144–H145–O118": 98, "H124–O118–H145": 102, "O118–H124–N127": 168, "Zr125–N127–H124": 102}, "imaginary_wavenumber_per_cm": 76, "stiff_vibrations_per_cm": [1353, 1547, 2782, 3702, 3798], "bonded_neighbours_Å": {"O118": "H145 0.96, Zr105 2.06", "H124": "N127 1.06", "Zr125": "O119 1.90, O117 2.04, O94 2.15, N136 2.30, N127 2.30", "N127": "H124 1.06, C128 1.47, C126 1.48, Zr125 2.30", "O144": "H146 0.97, Zr98 2.09", "H145": "O118 0.96"}, "bader_charges_e": {"O118": -1.23, "H124": 0.5, "Zr125": 2.51, "N127": -1.19, "O144": -1.27, "H145": 0.57}, "gap_eV": {"r²SCAN+rVV10": 3.86, "HSE06-D3(BJ)": 4.89}, "dipole_e_Å": 0.39, "other_bonds_since_the_reactants": "Zr98–O144 formed, and Zr98–O118 parted"}, {"state": "the path's end", "is": "a minimum", "energy_eV": -1.45, "lengths_Å": {"Zr125–O144": 2.39, "H145–O118": 0.96, "H124–N127": 1.05, "O144–H145": 2.75, "O118–H124": 1.71, "Zr125–N127": 2.33}, "stiff_vibrations_per_cm": [1361, 1553, 2844, 3714, 3808], "bonded_neighbours_Å": {"O118": "H145 0.96, Zr105 2.05", "H124": "N127 1.05", "Zr125": "O119 1.90, O117 2.04, O94 2.16, O144 2.39, N127 2.33, N136 2.38", "N127": "H124 1.05, C128 1.47, C126 1.47, Zr125 2.33", "O144": "H146 0.97, Zr98 2.20, Zr125 2.39", "H145": "O118 0.96"}, "bader_charges_e": {"O118": -1.23, "H124": 0.49, "Zr125": 2.52, "N127": -1.18, "O144": -1.28, "H145": 0.57}, "gap_eV": {"r²SCAN+rVV10": 3.61, "HSE06-D3(BJ)": 4.63}, "dipole_e_Å": 0.35, "other_bonds_since_the_reactants": "Zr98–O144 formed, and Zr98–O118 and O107–Zr125 parted"}, {"state": "the surface after the step", "is": "a minimum", "lengths_Å": {"Zr125–O144": 2.12, "H145–O118": 0.96, "O144–H145": 3.04}, "stiff_vibrations_per_cm": [2884, 3827], "bonded_neighbours_Å": {"O118": "H145 0.96, Zr105 2.07", "Zr125": "O119 1.87, O117 2.04, O144 2.12, O94 2.15, N136 2.38", "O144": "H146 1.01, Zr125 2.12, Zr98 2.33", "H145": "O118 0.96"}, "bader_charges_e": {"O118": -1.22, "Zr125": 2.52, "O144": -1.36, "H145": 0.56}, "gap_eV": {"r²SCAN+rVV10": 3.5, "HSE06-D3(BJ)": 4.4}, "band_edges_from_the_vacuum_eV": {"r²SCAN+rVV10": {"highest_filled": -5.56, "lowest_empty": -2.06}, "HSE06-D3(BJ)": {"highest_filled": -6.19, "lowest_empty": -1.79}}, "dipole_e_Å": 0.04, "other_bonds_since_the_reactants": "Zr98–O144 formed, and Zr98–O118 parted"}, {"state": "the leaving gas", "is": "a molecule of C₂H₇N", "lengths_Å": {"H124–N127": 1.01}, "stiff_vibrations_per_cm": [1477, 3517], "bonded_neighbours_Å": {"H124": "N127 1.01", "N127": "H124 1.01, C126 1.45, C128 1.45"}, "bader_charges_e": {"H124": 0.34, "N127": -1.03}, "homo_lumo_gap_eV": {"r²SCAN+rVV10": 5.15, "HSE06-D3(BJ)": 5.61}}]}, "structures": {"about": "Positions in Å of the reacting groups and the atoms that hold them, with the vacuum along +z. The slab is periodic in its plane, so two bonded atoms may be printed a cell apart. The minima and saddles are r²SCAN+rVV10's.", "the path's start": "O94 -4.74 11.34 14.72; Zr98 -3.65 9.42 14.37; Zr105 -0.61 10.97 14.77; O107 -7.26 12.82 15.00; O117 -4.48 13.80 15.60; O118 -1.66 10.80 16.83; O119 -6.49 10.78 16.65; H124 -2.14 11.61 17.07; Zr125 -5.51 12.45 16.73; C126 -3.19 13.24 18.70; N127 -4.18 12.24 18.30; C128 -4.22 11.14 19.26; H129 -3.47 13.74 19.63; H130 -2.21 12.78 18.87; H131 -3.08 14.00 17.92; H132 -3.26 10.61 19.31; H133 -4.99 10.42 18.98; H134 -4.44 11.51 20.27; N136 -6.60 14.40 17.06; O144 -3.70 9.18 16.43; H145 -2.37 10.08 16.84; H146 -4.55 9.46 16.81", "saddle 1": "O94 -4.73 11.35 14.76; Zr98 -3.64 9.40 14.40; Zr105 -0.64 10.99 14.82; O107 -7.24 12.79 15.00; O117 -4.44 13.80 15.57; O118 -1.74 10.86 16.72; O119 -6.45 10.77 16.66; H124 -2.65 11.45 17.18; Zr125 -5.39 12.36 16.66; C126 -2.87 13.25 18.35; N127 -3.61 12.05 17.92; C128 -3.74 11.12 19.05; H129 -3.38 13.78 19.16; H130 -1.87 12.97 18.71; H131 -2.75 13.93 17.51; H132 -2.76 10.81 19.42; H133 -4.28 10.22 18.74; H134 -4.28 11.58 19.89; N136 -6.51 14.28 17.09; O144 -3.84 8.98 16.41; H145 -2.01 9.94 16.86; H146 -4.72 9.25 16.72", "saddle 2": "O94 -4.77 11.39 14.66; Zr98 -3.62 9.42 14.44; Zr105 -0.60 11.01 14.87; O107 -7.28 12.79 14.88; O117 -4.39 13.76 15.59; O118 -1.24 10.92 16.82; O119 -6.52 10.88 16.64; H124 -2.64 11.56 17.52; Zr125 -5.14 12.18 16.63; C126 -2.75 13.35 18.47; N127 -3.37 12.06 18.10; C128 -3.60 11.21 19.28; H129 -3.41 13.91 19.14; H130 -1.80 13.17 18.98; H131 -2.57 13.93 17.57; H132 -2.68 11.08 19.85; H133 -3.96 10.24 18.96; H134 -4.34 11.68 19.94; N136 -6.41 14.04 17.10; O144 -3.90 9.61 16.51; H145 -1.30 9.99 17.07; H146 -4.84 9.46 16.68", "the path's end": "O94 -4.78 11.39 14.56; Zr98 -3.62 9.44 14.42; Zr105 -0.60 11.01 14.87; O107 -7.32 12.80 14.84; O117 -4.36 13.71 15.58; O118 -1.17 10.95 16.85; O119 -6.52 10.95 16.61; H124 -2.52 11.67 17.61; Zr125 -4.98 12.06 16.61; C126 -2.68 13.49 18.48; N127 -3.26 12.17 18.17; C128 -3.46 11.38 19.39; H129 -3.35 14.05 19.13; H130 -1.71 13.37 18.98; H131 -2.53 14.05 17.55; H132 -2.54 11.30 19.97; H133 -3.79 10.38 19.11; H134 -4.22 11.85 20.02; N136 -6.34 13.96 17.10; O144 -3.91 9.93 16.54; H145 -1.22 10.03 17.12; H146 -4.77 9.51 16.71"}, "notes_on_the_results": {"doubts": ["The prepared surface is metastable. ", "At the path's start O144–H145 parted already. No saddle was located for that, and one may lie higher.", "This path's product lies 0.8 eV above the lowest that was found in r²SCAN+rVV10, so the rise to it is this path's alone, and the step's may be far lower."]}, "run_times": ["search for the lowest product with the learned potential PET-MAD and D3(BJ), 3 runs (146 to 163 atoms): 462 to 948 s each on 16 vCPUs (AMD EPYC, Intel Xeon).", "first guesses at the step's saddles with the learned potential PET-MAD and D3(BJ), 3 runs (146 to 163 atoms): 306 to 877 s each on 16 vCPUs (AMD EPYC, Intel Xeon).", "relaxations with a learned potential, and not DFT, 4 runs (136 to 153 atoms): 27 to 68 s each on one shared H100.", "checks of the proposed structures with the learned potential PET-MAD and D3(BJ), 4 runs (146 to 163 atoms): 56 to 399 s each on 8 vCPUs (AMD EPYC).", "r²SCAN+rVV10 relaxation in our DFT code, with the learned potential PET-MAD choosing the steps, 19 runs (126 to 153 atoms): 38 to 141 s each on 16 vCPUs (AMD EPYC, Intel Xeon).", "r²SCAN+rVV10 single point in our DFT code, with a search for lower electronic states, 24 runs (126 to 153 atoms): 76 to 127 s each on 16 vCPUs (AMD EPYC).", "r²SCAN+rVV10 relaxation of a molecule in our DFT code, with the learned potential PET-MAD choosing the steps (37 atoms): 56 s on 16 vCPUs (AMD EPYC).", "r²SCAN+rVV10 single point of a molecule in our DFT code, with a search for lower electronic states (37 atoms): 48 s on 16 vCPUs (AMD EPYC).", "search for the step's paths with the learned potential PET-MAD and D3(BJ) (146 atoms): 3,551 s on 16 vCPUs (AMD EPYC).", "searches for saddles and their ends with a learned potential, and not DFT, 3 runs (146 atoms): 7 to 153 s each on one shared H100.", "turning groups about their bonds, with no energies: 4 s on 4 vCPUs (AMD EPYC).", "r²SCAN+rVV10 relaxation of a molecule in our DFT code, with the learned potential PET-MAD choosing the steps, 3 runs (3 to 10 atoms): 12 to 24 s each on 8 vCPUs (AMD EPYC).", "r²SCAN+rVV10 single point of a molecule in our DFT code, with a search for lower electronic states, 3 runs (3 to 10 atoms): 15 to 20 s each on 8 vCPUs (AMD EPYC).", "r²SCAN+rVV10 search for saddles and their ends in our DFT code, with the learned potential PET-MAD choosing the steps (146 atoms): 2,206 s on 16 vCPUs (Intel Xeon).", "rev-vdW-DF2 single point in our DFT code, with a search for lower electronic states, 3 runs (136 to 146 atoms): 47 to 113 s each on 16 vCPUs (AMD EPYC).", "RPBE single point in our DFT code, with a search for lower electronic states, 3 runs (136 to 146 atoms): 40 to 53 s each on 16 vCPUs (AMD EPYC).", "HSE06-D3(BJ) single point in our DFT code, with a search for lower electronic states, 3 runs (136 to 146 atoms): 18 to 21 s each on one H200.", "ωB97M-V single point in our DFT code, with a search for lower electronic states, 3 runs (136 to 146 atoms): 38 to 43 s each on one H200.", "rev-vdW-DF2 single point of a molecule in our DFT code, with a search for lower electronic states, 2 runs (3 to 10 atoms): 11 to 15 s each on 8 vCPUs (AMD EPYC).", "RPBE single point of a molecule in our DFT code, with a search for lower electronic states, 2 runs (3 to 10 atoms): 6 to 8 s each on 8 vCPUs (AMD EPYC).", "HSE06-D3(BJ) single point of a molecule in our DFT code, with a search for lower electronic states, 2 runs (3 to 10 atoms): 12 to 19 s each on 8 vCPUs (AMD EPYC).", "ωB97M-V single point of a molecule in our DFT code, with a search for lower electronic states, 2 runs (3 to 10 atoms): 34 to 45 s each on 8 vCPUs (AMD EPYC).", "rev-vdW-DF2 single points on 6 structures in our DFT code, with a search for lower electronic states (146 atoms): 452 s on 16 vCPUs (Intel Xeon).", "RPBE single points on 6 structures in our DFT code, with a search for lower electronic states (146 atoms): 306 s on 16 vCPUs (Intel Xeon).", "HSE06-D3(BJ) single points on 6 structures in our DFT code, with a search for lower electronic states (146 atoms): 128 s on one H200.", "ωB97M-V single points on 6 structures in our DFT code, with a search for lower electronic states (146 atoms): 230 s on one H200.", "r²SCAN+rVV10 force constants by finite differences in our DFT code, 8 runs (136 to 146 atoms): 620 to 2,536 s each on 16 vCPUs (AMD EPYC, Intel Xeon).", "r²SCAN+rVV10 force constants by finite differences in our DFT code, 2 runs (3 to 10 atoms): 35 to 69 s each on 8 vCPUs (AMD EPYC)."]}